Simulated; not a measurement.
{"formula": "Rb2F3", "space_group": "Cmc2_1", "property": "magnetic ground state among collinear orders", "method": {"name": "r²SCAN", "program": "dft", "known_error": "On insulators without a U in our tests, it told rightly whether a magnet has a net moment or is an antiferromagnet in 124 of 135, missed measured ordered moments by 0.4 μB on average, and gave an order to 9 of 22 that really have none. Its competing phases and elements may have used any of our builds. Put on one zero, their energies agreed within 0.13 meV per atom in nine of ten, but about one magnetic run in fifty ended in another state."}, "notes": ["The moments are spins alone, and a site's is that within a sphere whose radius is about 0.4 of its atom's shortest bond.", "A label such as F1 counts that element's sites, in the structure's order.", "Where the moments lie on non-metals, the gap in r²SCAN can be far narrower than a hybrid functional's."], "caution": "Some of these results are doubtful; see the notes after them.", "values": {"magnetic_order": "ferromagnetic", "kind_of_order_is_decided_in_this_method": false, "net_moment_μB_per_formula_unit": 1.0, "magnetisation_T": 0.12, "site_moments_μB": {"F1": 0.09, "F2": 0.4, "F3": 0.5}, "list_of_orders": [{"order": "parallel spins", "energy_meV_per_magnetic_atom": 0}, {"order": "spins opposed in all of the F2–F3 pairs at 3.00 Å and all at 4.13 Å", "energy_meV_per_magnetic_atom": 0.0}, {"order": "spins opposed in none of the F2–F3 pairs at 3.00 Å and all at 4.13 Å", "energy_meV_per_magnetic_atom": 0.2}, {"order": "spins opposed in all of the F2–F3 pairs at 3.00 Å and none at 4.13 Å", "energy_meV_per_magnetic_atom": 0.3}]}, "structure": {"cell": {"a": 7.148, "b": 7.796, "c": 7.125}, "sites": [["Rb", "8b", 0.2449, 0.1339, 0], ["F", "4a", 0, 0.0972, 0.3265], ["F", "4a", 0, 0.3404, 0.7913], ["F", "4a", 0, 0.4128, 0.2052]], "relaxed_in": "r²SCAN", "starting_structure": "a calculated one from the Alexandria database"}, "ground_state": {"method": "r²SCAN", "program": "dft", "energy_above_hull_meV_per_atom": 50}, "notes_on_the_results": {"notes": ["By their coarse meshes of k-points, the list's energies can be several meV off.", "The lowest orders that were compared lie within 1 meV per magnetic atom of each other, so in this method the crystal would order only below about 10 K, if at all, unless other pairs of spins couple more strongly.", "The magnetic order is undecided, since the lowest states are too close to rank with confidence. One of them has opposed spins and no net moment, and the values are for another.", "This is the lowest state found from 16 collinear starts. The list's distances and energies, per magnetic atom, are from rougher runs with fewer k-points, on the structure relaxed from parallel spins. With the full k-points, and relaxed only where that promised a gain, the best other state lies 0.1 meV per magnetic atom higher. The gap depends on the order: in r²SCAN and on the same k-points, another state, with opposed spins and no net moment, has a gap that is 0.06 eV wider. In the rougher runs, an opposed order at +0.5 meV per magnetic atom has a gap in r²SCAN that is 0.14 eV wider than parallel spins'. The list leaves out further states, from +0.3 up. The atoms that count as magnetic here are 2/3 of the F."]}}